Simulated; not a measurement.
{"formula": "Mg2AuAl", "space_group": "P6_3/mmc", "property": "orbital make-up of the electronic states", "method": {"name": "r²SCAN, with Löwdin's projections of the states", "program": "our DFT code", "known_error": "In our tests on 61 crystals, our DFT code and VASP agreed within 0.05 eV on a centre and 1 point on a share nine times in ten, but another choice of orbitals often changes a share by 10 to 60% of itself, and typically moves a centre by 0.1 eV, or by 0.3 for an early metal's d and 0.7 for a metal's p."}, "notes": ["Our DFT code projects the states on free atoms' orbitals, made orthogonal by Löwdin's method, and our own script averages over energy, so counts and shares are approximate.", "A shell's centre is the mean energy of the middle 80% of its filled states, over all its element's atoms, and its marks are the means around their 10% and 90% points. Its count includes its share of the bonds, so a formally empty shell has one too.", "Energies are from the Fermi level, and states are counted down to −12 eV, or −17 for Al 3p. A shell may have gaps between its marks, so its centre is a mean and needn't be a level. Weight in a distant band can pull a mark far out, and the centre too.", "Densities of states are of both spins, and are converged to about 5%, except beside narrow peaks and in dips. Those at the Fermi level are averaged over about 0.1 eV, so beside a steep edge they take in its tail.", "These states are calculated without spin–orbit coupling, which would split Au 5d."], "caution": "Some of these results are doubtful; see the notes after them.", "structure": {"cell": {"a": 4.483, "c": 8.525}, "sites": [["Mg", "4f", "1/3", "2/3", 0.5813], ["Au", "2c", "1/3", "2/3", 0.25], ["Al", "2b", 0, 0, 0.25]], "relaxed_in": "r²SCAN", "starting_structure": "a calculated one from the Alexandria database"}, "values": {"filled_shells": {"Au 5d": {"electrons_per_atom": 9.7, "centre_eV": -6.23, "lower_mark_eV": -6.8, "upper_mark_eV": -5.4}, "Al 3p": {"electrons_per_atom": 3.2, "centre_eV": -3.46, "lower_mark_eV": -7.1, "upper_mark_eV": -0.9}}, "states_at_the_fermi_level_per_eV_per_atom": 0.24, "mean_states_per_eV_per_atom_in_ranges_from_the_fermi_level": {"−1.5 to 0 eV": 0.21, "−0.3 to 0 eV": 0.16, "0 to 0.3 eV": 0.27, "0 to 1.5 eV": 0.26}, "shares_at_the_fermi_level_percent": {"Al 3p": 46, "Au 5d": 6, "the rest": 47}, "states_at_the_fermi_level_per_eV_per_atom_of_its_element": {"Au 5d": 0.06, "Al 3p": 0.44}}, "ground_state": {"method": "r²SCAN", "program": "our DFT code", "energy_above_hull_meV_per_atom": 8, "magnetic_order": "none"}, "notes_on_the_results": {"notes": ["Within 1.5 eV of the Fermi level the density of states, per eV and atom and averaged over about 0.1 eV, is highest (0.40) at the lower end of that range. Within 1.5 eV of the Fermi level it is lowest (0.14) at −0.45 eV.", "The rest of the states lies in shells that aren't named, such as most elements' outer s, or in no orbital, as between the atoms. At the Fermi level it is so large that the named shells are a poor description. Most metals' empty p shells aren't projected on, so their neighbours' counts and shares take in part of that weight."]}, "run_times": {"this_property": ["Our DFT code, r²SCAN single point with density of states (8 atoms, 324 k-points, 2,312-point k-mesh for the density of states): 25 s on 4 vCPUs (AMD EPYC)."]}}